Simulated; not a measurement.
{"formula": "Sr2MgIn3Ga4", "space_group": "P-4m2", "property": "Bader charges", "method": {"name": "r²SCAN, with Bader's analysis of the density", "program": "our DFT code", "known_error": "In our tests on over 100 crystals, our DFT code's and VASP's mean charges of an element differed by 0.01 e in the median, and by about 0.3 e at most, in perchlorates, where our DFT code's match a calculation with all the electrons."}, "notes": ["Sites are numbered by element in the order of the structure's list, and are given only where an element's atoms differ by 0.05 e or more.", "A Bader charge is not an oxidation state: in a salt it's usually smaller, and in an alloy it also counts how the atoms share the space.", "Our own script averages the atoms' charges, and gives any maximum of the density on a bond between two like atoms of a non-metal or metalloid to those atoms.", "Electrons between the atoms, as in an electride, count as an atom's unless the density has a maximum there."], "values": {"mean_charges_e": {"Sr": 1.39, "Mg": 1.44, "In": -0.35, "Ga": -0.79}, "charges_of_unlike_sites_e": {"Ga1": -0.35, "Ga2": -0.34, "Ga3": -1.24}, "mean_basin_volumes_Å3": {"Sr": 21.0, "Mg": 8.2, "In": 28.2, "Ga": 27.7}}, "structure": {"cell": {"a": 4.601, "c": 11.601}, "sites": [["Sr", "2g", 0, 0.5, 0.2562], ["Mg", "1a", 0, 0, 0], ["In", "1b", 0.5, 0.5, 0], ["In", "2g", 0, 0.5, 0.6332], ["Ga", "1c", 0.5, 0.5, 0.5], ["Ga", "1d", 0, 0, 0.5], ["Ga", "2g", 0, 0.5, 0.8626]], "relaxed_in": "r²SCAN", "starting_structure": "a calculated one from the Alexandria database"}, "ground_state": {"method": "r²SCAN", "program": "our DFT code", "energy_above_hull_meV_per_atom": 34, "magnetic_order": "none"}, "run_times": {"this_property": ["Our DFT code, r²SCAN single point with Bader charges (10 atoms, 384 k-points): 36 s on 4 vCPUs (AMD EPYC)."]}}